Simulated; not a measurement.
{"material": "amorphous Ga₀.₉Y₀.₁O₀.₉₁N₀.₃₉ on monolayer WSe₂", "family": "amorphous insulators on monolayer channels", "design": {"channel": "WSe2", "host": "Ga", "guest": "Y", "share": 0.1, "nitrogen": 0.3}, "what": "one periodic stack of amorphous Ga₀.₉Y₀.₁O₀.₉₁N₀.₃₉ and monolayer WSe₂, with two interfaces", "formula": "Ga58W12Y6H8N26O61Se24", "method": "A stack is periodic, with one perfect trigonal prismatic sheet of 12 formula units between the two faces of a film of the insulator. The film was melted and quenched alone by the learned potential PET-MAD, with every mass set to 25 u, and four hydrogens on each face, which extra anions balance (two H₂O in an oxide). Restraints kept it within 21 Å, the anions apart, and each hydrogen on an anion near its face. That potential, with D3's dispersion, laid the sheet on the film and set the stack's height. Then r²SCAN+rVV10 relaxed its atoms for up to about eight steps at Γ, and r²SCAN at one other k-point lined up the sheet and the film's middle by the potentials at their atoms. The insulator's edges are medians over 6 cells of the glass alone, which PET-MAD quenched and r²SCAN relaxed. They are from PBE0 with 1/ε∞ of exact exchange, in one snapshot of PET-MAD's zero-point and 300 K vibrations. The sheet is cut from the 2H crystal, as r²SCAN+rVV10 relaxes that. Its edges are the free sheet's in HSE06, each moved as spin–orbit coupling moves r²SCAN's. The code is our DFT code, but for the crystal, the spin–orbit shifts and the glass's ε∞, which are VASP's.", "check_against_measurements": {"summary": "This method failed its check, against 20 barriers for holes by photoemission on MoS₂ and WS₂ of one or more layers. A change of insulator was 1.31 eV off (root mean square), where 0.5 was allowed and predicting no change gives 1.28. The values were 1.0 eV off, and the worst, one each of TiO₂ and ZnO, 2.5 eV. Three changes of channel on silica were 0.95 eV off, against 0.57. Six conduction edges by internal photoemission were from 0.4 eV too low to 1.4 eV too high. These figures are from before hydrogen was tethered to the anions in the melt. The channel's gap, which the barrier for electrons subtracts, is unchecked, as are the density, the permittivity and the bonds.", "properties": {}}, "caveats": ["The barriers rest on the dipoles of the film's faces, which the potential and the assumed amount of hydrogen set, and the standard errors leave that out. The potential feels no long-range field, and nothing keeps a film unpolarised. So a stack's barriers are for the film's middle, between faces whose own can differ by 2 eV. An insulator that is grown on a sheet may meet it quite differently, and its screening of the sheet's gap isn't included.", "A stack has a gap if r²SCAN gives it over 0.3 eV at its one k-point. The others are averaged in, and the mean is unsound if they are the majority.", "By our own rule, a cell is partly crystallised if its cations' strongest Bragg peak is over half a perfect crystal's. Glassy ones have 0.15 to 0.4 of it, and some lie between.", "The hybrid's gaps of these glasses can miss those of real films by about 2 eV either way. Silica's is 9.9 eV against a measured 8.9 (Afanas'ev and Stesmans, 2000).", "The quick quench leaves defects in some films, such as molecules of water, or silicon with under four anions."], "this_stack": {"electron_barrier_ev": -1.114, "hole_barrier_ev": 2.882, "r2scan_gap_at_one_k_point_ev": 1.114}, "mean_of_all_stacks": {"electron_barrier_ev": -0.266, "hole_barrier_ev": 2.03, "percent_with_a_gap": 93.75}, "partly_crystallised": false, "strongest_bragg_peak_of_the_cations": 0.187, "closest_pair_across_without_hydrogen": {"atoms": "Se–O", "angstrom": 2.79}, "hydrogens_on_no_anion": 0, "oxygens_with_two_or_more_hydrogens": 0, "quench_ps": 15.6, "structure_from_learned_potential": {"lattice_angstrom": [[11.424, 0.0, 0.0], [-5.712, 9.894, 0.0], [0.0, 0.0, 26.336]], "sites_fractional": [["W", 0.1743, 0.6627, 0.0596], ["Se", 0.8419, 0.3266, 0.9954], ["Se", 0.8401, 0.3259, 0.1222], ["W", 0.3414, 0.9936, 0.0587], ["Se", 0.0083, 0.6597, 0.9956], ["Se", 0.0064, 0.66, 0.1226], ["W", 0.1736, 0.1594, 0.0584], ["Se", 0.8424, 0.8264, 0.9943], ["Se", 0.8407, 0.8258, 0.1217], ["W", 0.3431, 0.4934, 0.0585], ["Se", 0.0064, 0.1588, 0.9958], ["Se", 0.005, 0.1563, 0.1208], ["W", 0.5087, 0.8272, 0.0583], ["Se", 0.1748, 0.4958, 0.998], ["Se", 0.1745, 0.4935, 0.121], ["W", 0.508, 0.3269, 0.0581], ["Se", 0.1745, 0.993, 0.9954], ["Se", 0.1742, 0.9935, 0.1216], ["W", 0.6767, 0.66, 0.0574], ["Se", 0.3406, 0.3266, 0.9951], ["Se", 0.3412, 0.3261, 0.1213], ["W", 0.8394, 0.991, 0.058], ["Se", 0.5079, 0.6598, 0.9948], ["Se", 0.5122, 0.6605, 0.12], ["W", 0.674, 0.1599, 0.0584], ["Se", 0.3405, 0.8261, 0.9954], ["Se", 0.3428, 0.8283, 0.1224], ["W", 0.8411, 0.4932, 0.0588], ["Se", 0.5074, 0.1598, 0.995], ["Se", 0.508, 0.1611, 0.1215], ["W", 0.0072, 0.8258, 0.0586], ["Se", 0.6754, 0.4925, 0.9949], ["Se", 0.6743, 0.4935, 0.1216], ["W", 0.0057, 0.3245, 0.059], ["Se", 0.6738, 0.9932, 0.9948], ["Se", 0.6748, 0.9936, 0.1214], ["Ga", 0.9415, 0.6546, 0.4882], ["O", 0.0333, 0.2986, 0.5535], ["O", 0.6303, 0.0984, 0.6471], ["O", 0.4944, 0.1938, 0.2884], ["O", 0.4435, 0.2773, 0.6126], ["Ga", 0.9769, 0.4695, 0.4123], ["O", 0.9575, 0.4089, 0.2704], ["O", 0.1271, 0.5815, 0.8822], ["Ga", 0.682, 0.0057, 0.2995], ["O", 0.5441, 0.255, 0.713], ["N", 0.259, 0.4739, 0.2997], ["N", 0.9772, 0.2988, 0.8131], ["Ga", 0.2385, 0.8972, 0.6687], ["Ga", 0.6846, 0.8592, 0.5873], ["O", 0.4878, 0.5106, 0.4746], ["N", 0.3627, 0.3489, 0.7039], ["Ga", 0.1257, 0.9894, 0.5044], ["O", 0.5318, 0.6485, 0.8548], ["O", 0.4796, 0.2571, 0.4691], ["O", 0.1655, 0.6947, 0.3043], ["Ga", 0.5428, 0.3877, 0.668], ["Ga", 0.7039, 0.605, 0.752], ["O", 0.4754, 0.0929, 0.5474], ["O", 0.903, 0.758, 0.6457], ["Ga", 0.6229, 0.0923, 0.5755], ["O", 0.565, 0.0183, 0.2497], ["O", 0.1084, 0.6124, 0.7858], ["Ga", 0.314, 0.9236, 0.543], ["O", 0.0785, 0.0982, 0.8384], ["O", 0.2542, 0.5205, 0.4629], ["O", 0.0189, 0.0743, 0.5117], ["Ga", 0.6359, 0.3509, 0.8352], ["N", 0.5959, 0.9269, 0.5516], ["O", 0.8002, 0.9892, 0.2493], ["Ga", 0.111, 0.5101, 0.3058], ["Ga", 0.4506, 0.0216, 0.7971], ["O", 0.8763, 0.9647, 0.6045], ["O", 0.9763, 0.1093, 0.4071], ["Y", 0.0947, 0.2776, 0.4667], ["O", 0.4467, 0.6047, 0.3797], ["O", 0.2841, 0.9403, 0.2708], ["Ga", 0.758, 0.4252, 0.58], ["O", 0.1342, 0.3048, 0.2097], ["N", 0.0721, 0.4069, 0.3715], ["O", 0.364, 0.822, 0.6549], ["Ga", 0.8096, 0.3775, 0.307], ["O", 0.6203, 0.4311, 0.5459], ["O", 0.393, 0.3638, 0.2613], ["Ga", 0.0125, 0.1366, 0.5754], ["Ga", 0.5416, 0.9354, 0.6809], ["Ga", 0.9842, 0.2712, 0.7388], ["O", 0.6212, 0.0885, 0.4548], ["Ga", 0.6816, 0.1973, 0.391], ["N", 0.7424, 0.4239, 0.6504], ["O", 0.5245, 0.9532, 0.7476], ["O", 0.8052, 0.2429, 0.7358], ["Ga", 0.6988, 0.2606, 0.6881], ["Ga", 0.778, 0.1621, 0.8078], ["O", 0.9449, 0.0924, 0.7326], ["Ga", 0.3608, 0.1914, 0.7324], ["O", 0.4091, 0.6355, 0.7392], ["N", 0.9464, 0.8123, 0.2785], ["Ga", 0.9561, 0.213, 0.3521], ["Ga", 0.4214, 0.5411, 0.2613], ["O", 0.6235, 0.8308, 0.6577], ["O", 0.5376, 0.3713, 0.8851], ["Ga", 0.5398, 0.3669, 0.2977], ["Ga", 0.8893, 0.5957, 0.6733], ["Ga", 0.2641, 0.4496, 0.3717], ["O", 0.1828, 0.812, 0.7282], ["Ga", 0.653, 0.5816, 0.5077], ["N", 0.2466, 0.7284, 0.5494], ["Y", 0.8691, 0.8919, 0.6988], ["N", 0.8705, 0.6175, 0.7418], ["N", 0.7979, 0.4025, 0.384], ["Ga", 0.449, 0.0851, 0.4512], ["Y", 0.2114, 0.6327, 0.7112], ["N", 0.3383, 0.0977, 0.7924], ["Ga", 0.5847, 0.9192, 0.4795], ["Ga", 0.4865, 0.4756, 0.85], ["Ga", 0.0069, 0.4708, 0.8326], ["Ga", 0.4521, 0.6438, 0.4478], ["N", 0.9275, 0.5287, 0.5444], ["Y", 0.3754, 0.8157, 0.2627], ["N", 0.1449, 0.4051, 0.7108], ["N", 0.2766, 0.9541, 0.4749], ["Y", 0.5655, 0.8041, 0.8047], ["Ga", 0.3079, 0.4376, 0.7518], ["O", 0.1287, 0.3362, 0.912], ["Ga", 0.9222, 0.9609, 0.29], ["O", 0.6015, 0.6454, 0.2782], ["O", 0.4096, 0.7843, 0.4589], ["Ga", 0.2663, 0.1306, 0.616], ["N", 0.0792, 0.6605, 0.4404], ["Ga", 0.2129, 0.7364, 0.8447], ["O", 0.1448, 0.1992, 0.6248], ["O", 0.2338, 0.944, 0.6023], ["O", 0.7449, 0.6767, 0.3608], ["Ga", 0.0702, 0.6824, 0.5782], ["Ga", 0.7823, 0.6493, 0.2889], ["Ga", 0.157, 0.8564, 0.4191], ["N", 0.7219, 0.4678, 0.2807], ["O", 0.3908, 0.856, 0.8334], ["N", 0.7746, 0.1737, 0.3354], ["O", 0.4878, 0.1033, 0.382], ["N", 0.7835, 0.6295, 0.4573], ["O", 0.7547, 0.2631, 0.5606], ["Y", 0.8342, 0.8577, 0.4168], ["O", 0.5277, 0.8372, 0.3174], ["O", 0.2646, 0.1478, 0.5426], ["Ga", 0.3668, 0.0636, 0.3264], ["O", 0.7752, 0.9087, 0.3399], ["O", 0.7083, 0.7702, 0.7528], ["N", 0.621, 0.1747, 0.8283], ["Ga", 0.1615, 0.0027, 0.8125], ["O", 0.6428, 0.8065, 0.4528], ["O", 0.833, 0.4546, 0.8498], ["Ga", 0.6017, 0.7303, 0.3391], ["Ga", 0.2387, 0.3703, 0.6566], ["N", 0.7586, 0.9955, 0.8241], ["O", 0.9993, 0.9096, 0.7697], ["O", 0.5941, 0.4617, 0.793], ["O", 0.3817, 0.6486, 0.2171], ["O", 0.5456, 0.4052, 0.3723], ["Ga", 0.1386, 0.1139, 0.3746], ["Ga", 0.4326, 0.3585, 0.4275], ["Ga", 0.1976, 0.2921, 0.2717], ["O", 0.9422, 0.3422, 0.464], ["Ga", 0.9245, 0.3628, 0.5314], ["N", 0.1916, 0.9727, 0.3598], ["O", 0.6184, 0.5729, 0.6841], ["N", 0.0225, 0.8045, 0.5386], ["N", 0.0629, 0.1432, 0.3113], ["Ga", 0.915, 0.0086, 0.8002], ["O", 0.0336, 0.9085, 0.4417], ["O", 0.1115, 0.8241, 0.8346], ["O", 0.067, 0.6412, 0.647], ["Ga", 0.3372, 0.6903, 0.599], ["O", 0.2547, 0.0644, 0.6825], ["Ga", 0.1174, 0.2759, 0.8479], ["Ga", 0.0285, 0.7454, 0.7709], ["N", 0.2976, 0.4083, 0.8226], ["N", 0.3541, 0.561, 0.6328], ["Ga", 0.5046, 0.6425, 0.6788], ["Ga", 0.4593, 0.2558, 0.5409], ["Ga", 0.8946, 0.8084, 0.5806], ["O", 0.7108, 0.7214, 0.5597], ["Ga", 0.1131, 0.8337, 0.2995], ["Ga", 0.2296, 0.6669, 0.478], ["N", 0.2553, 0.2908, 0.4055], ["Ga", 0.7239, 0.5202, 0.3961], ["H", 0.5518, 0.0962, 0.2552], ["H", 0.0622, 0.3239, 0.2169], ["H", 0.3072, 0.5882, 0.1952], ["H", 0.8265, 0.0444, 0.2191], ["H", 0.6093, 0.1465, 0.8658], ["H", 0.143, 0.4272, 0.9086], ["H", 0.849, 0.5198, 0.8761], ["H", 0.2994, 0.4934, 0.8363]]}, "structure_after_r2scan": {"lattice_angstrom": [[11.424, 0.0, 0.0], [-5.712, 9.894, 0.0], [0.0, 0.0, 26.336]], "sites_fractional": [["W", 0.1788, 0.6595, 0.0601], ["Se", 0.8465, 0.3229, 0.9952], ["Se", 0.8444, 0.3219, 0.1228], ["W", 0.3461, 0.9907, 0.0592], ["Se", 0.0126, 0.6565, 0.9958], ["Se", 0.0104, 0.6568, 0.1232], ["W", 0.1782, 0.1565, 0.0589], ["Se", 0.8467, 0.8226, 0.9942], ["Se", 0.8446, 0.8217, 0.122], ["W", 0.3468, 0.4897, 0.0591], ["Se", 0.0102, 0.1545, 0.9957], ["Se", 0.0081, 0.1514, 0.1215], ["W", 0.5119, 0.8223, 0.0589], ["Se", 0.1792, 0.4932, 0.9983], ["Se", 0.1784, 0.4904, 0.1218], ["W", 0.5116, 0.3229, 0.0583], ["Se", 0.1793, 0.9901, 0.9956], ["Se", 0.1785, 0.9901, 0.1225], ["W", 0.6808, 0.6559, 0.0576], ["Se", 0.3445, 0.3233, 0.995], ["Se", 0.3456, 0.3225, 0.1224], ["W", 0.8435, 0.9868, 0.058], ["Se", 0.5119, 0.6558, 0.9948], ["Se", 0.5172, 0.6565, 0.1209], ["W", 0.6785, 0.1566, 0.0587], ["Se", 0.3447, 0.8231, 0.9959], ["Se", 0.3472, 0.8255, 0.1234], ["W", 0.8458, 0.4891, 0.0591], ["Se", 0.5118, 0.1564, 0.9951], ["Se", 0.5128, 0.158, 0.1223], ["W", 0.0119, 0.823, 0.0589], ["Se", 0.6798, 0.4882, 0.9948], ["Se", 0.6784, 0.4894, 0.1219], ["W", 0.0106, 0.321, 0.0593], ["Se", 0.6771, 0.9888, 0.995], ["Se", 0.6788, 0.9895, 0.1218], ["Ga", 0.9407, 0.6557, 0.4879], ["O", 0.0317, 0.2994, 0.5542], ["O", 0.6292, 0.0995, 0.6471], ["O", 0.4988, 0.1968, 0.2895], ["O", 0.4409, 0.2806, 0.6123], ["Ga", 0.977, 0.4709, 0.4123], ["O", 0.9582, 0.4102, 0.2711], ["O", 0.1287, 0.5807, 0.8814], ["Ga", 0.6798, 0.0085, 0.2983], ["O", 0.5428, 0.2557, 0.7127], ["N", 0.2599, 0.4756, 0.2995], ["N", 0.9745, 0.2979, 0.8128], ["Ga", 0.2439, 0.9034, 0.6692], ["Ga", 0.6831, 0.8592, 0.5872], ["O", 0.4871, 0.5126, 0.4744], ["N", 0.362, 0.351, 0.7044], ["Ga", 0.1243, 0.9903, 0.5042], ["O", 0.5294, 0.6464, 0.853], ["O", 0.477, 0.2569, 0.4694], ["O", 0.1671, 0.6973, 0.3031], ["Ga", 0.5419, 0.3889, 0.6679], ["Ga", 0.7012, 0.6049, 0.752], ["O", 0.474, 0.0942, 0.5483], ["O", 0.9031, 0.7583, 0.6451], ["Ga", 0.6221, 0.0937, 0.5757], ["O", 0.5648, 0.0217, 0.2483], ["O", 0.1061, 0.6119, 0.7852], ["Ga", 0.3128, 0.9242, 0.5432], ["O", 0.0777, 0.0991, 0.8372], ["O", 0.2534, 0.5219, 0.4641], ["O", 0.0179, 0.0756, 0.5119], ["Ga", 0.6356, 0.3516, 0.8355], ["N", 0.5936, 0.9273, 0.5519], ["O", 0.8009, 0.9929, 0.25], ["Ga", 0.1127, 0.5127, 0.3055], ["Ga", 0.4494, 0.0225, 0.7973], ["O", 0.8747, 0.9647, 0.6041], ["O", 0.9742, 0.1116, 0.4073], ["Y", 0.0935, 0.2786, 0.4665], ["O", 0.4457, 0.6078, 0.3796], ["O", 0.2866, 0.9435, 0.2703], ["Ga", 0.7561, 0.4261, 0.5797], ["O", 0.1409, 0.3057, 0.2088], ["N", 0.0732, 0.4088, 0.3716], ["O", 0.3639, 0.8244, 0.6547], ["Ga", 0.8091, 0.3761, 0.3071], ["O", 0.6193, 0.4319, 0.5451], ["O", 0.3934, 0.3643, 0.2628], ["Ga", 0.0107, 0.1375, 0.5755], ["Ga", 0.5419, 0.9368, 0.6811], ["Ga", 0.9822, 0.2706, 0.739], ["O", 0.6207, 0.0895, 0.4552], ["Ga", 0.6812, 0.1996, 0.3911], ["N", 0.7395, 0.4243, 0.6501], ["O", 0.5225, 0.9547, 0.7473], ["O", 0.8036, 0.2436, 0.7353], ["Ga", 0.6975, 0.262, 0.688], ["Ga", 0.7766, 0.162, 0.8083], ["O", 0.9419, 0.0909, 0.7322], ["Ga", 0.3616, 0.1949, 0.7331], ["O", 0.4071, 0.6373, 0.7394], ["N", 0.9465, 0.815, 0.2802], ["Ga", 0.9558, 0.2154, 0.3516], ["Ga", 0.4218, 0.5415, 0.2603], ["O", 0.6224, 0.8316, 0.6577], ["O", 0.5356, 0.3705, 0.8848], ["Ga", 0.5405, 0.369, 0.298], ["Ga", 0.8875, 0.5954, 0.673], ["Ga", 0.2646, 0.4497, 0.371], ["O", 0.1783, 0.8108, 0.7266], ["Ga", 0.652, 0.5829, 0.5072], ["N", 0.2448, 0.7295, 0.5498], ["Y", 0.8662, 0.8904, 0.6991], ["N", 0.868, 0.6185, 0.7412], ["N", 0.7978, 0.404, 0.3845], ["Ga", 0.4483, 0.086, 0.4513], ["Y", 0.2075, 0.6319, 0.7108], ["N", 0.3366, 0.098, 0.7923], ["Ga", 0.583, 0.9201, 0.4798], ["Ga", 0.4836, 0.4733, 0.8495], ["Ga", 0.006, 0.4703, 0.8329], ["Ga", 0.4504, 0.645, 0.4477], ["N", 0.9255, 0.5305, 0.5443], ["Y", 0.3756, 0.8179, 0.2584], ["N", 0.1431, 0.4046, 0.7109], ["N", 0.2761, 0.9555, 0.4753], ["Y", 0.5626, 0.8053, 0.8057], ["Ga", 0.3066, 0.44, 0.7521], ["O", 0.1233, 0.3321, 0.9121], ["Ga", 0.922, 0.9639, 0.2905], ["O", 0.6021, 0.6469, 0.2778], ["O", 0.4083, 0.7857, 0.4593], ["Ga", 0.265, 0.1319, 0.6158], ["N", 0.0788, 0.6626, 0.4406], ["Ga", 0.2116, 0.7362, 0.8446], ["O", 0.1429, 0.1989, 0.625], ["O", 0.2317, 0.9442, 0.6025], ["O", 0.743, 0.6782, 0.3611], ["Ga", 0.0687, 0.6836, 0.5787], ["Ga", 0.7814, 0.6517, 0.2895], ["Ga", 0.1573, 0.8589, 0.419], ["N", 0.7235, 0.4704, 0.2824], ["O", 0.3892, 0.8569, 0.833], ["N", 0.7734, 0.1763, 0.3348], ["O", 0.4881, 0.105, 0.3824], ["N", 0.783, 0.6307, 0.457], ["O", 0.7545, 0.2643, 0.5608], ["Y", 0.8326, 0.8594, 0.4165], ["O", 0.5255, 0.8377, 0.3146], ["O", 0.2631, 0.1483, 0.5426], ["Ga", 0.3688, 0.0643, 0.3259], ["O", 0.7734, 0.91, 0.3405], ["O", 0.7051, 0.7698, 0.7526], ["N", 0.6196, 0.1749, 0.8285], ["Ga", 0.1593, 0.002, 0.8121], ["O", 0.6421, 0.8077, 0.4536], ["O", 0.8328, 0.4567, 0.8495], ["Ga", 0.6001, 0.7329, 0.3382], ["Ga", 0.2374, 0.3702, 0.657], ["N", 0.7567, 0.9952, 0.8235], ["O", 0.9963, 0.9078, 0.7696], ["O", 0.5921, 0.4602, 0.7925], ["O", 0.3796, 0.6454, 0.2162], ["O", 0.5443, 0.4066, 0.3729], ["Ga", 0.1374, 0.1142, 0.3748], ["Ga", 0.4315, 0.3598, 0.428], ["Ga", 0.1977, 0.2934, 0.2717], ["O", 0.9429, 0.3454, 0.4646], ["Ga", 0.9246, 0.3653, 0.5318], ["N", 0.1932, 0.975, 0.3594], ["O", 0.6164, 0.5736, 0.6838], ["N", 0.0218, 0.8057, 0.5383], ["N", 0.0625, 0.1456, 0.3118], ["Ga", 0.9127, 0.007, 0.8004], ["O", 0.0343, 0.9128, 0.4411], ["O", 0.1114, 0.8246, 0.834], ["O", 0.0625, 0.6338, 0.6466], ["Ga", 0.3368, 0.6927, 0.5994], ["O", 0.2583, 0.0684, 0.6825], ["Ga", 0.1148, 0.2752, 0.8481], ["Ga", 0.0265, 0.7443, 0.7708], ["N", 0.2947, 0.4089, 0.8227], ["N", 0.3522, 0.5628, 0.6334], ["Ga", 0.5031, 0.6437, 0.6795], ["Ga", 0.458, 0.2568, 0.541], ["Ga", 0.8933, 0.809, 0.5803], ["O", 0.7093, 0.7222, 0.5593], ["Ga", 0.1149, 0.8362, 0.2988], ["Ga", 0.2283, 0.6678, 0.4784], ["N", 0.2545, 0.2916, 0.4056], ["Ga", 0.7229, 0.5213, 0.3956], ["H", 0.5516, 0.0998, 0.2529], ["H", 0.066, 0.3218, 0.2134], ["H", 0.3046, 0.5827, 0.1947], ["H", 0.8226, 0.0403, 0.218], ["H", 0.6073, 0.1468, 0.8661], ["H", 0.1419, 0.4248, 0.9099], ["H", 0.8476, 0.5152, 0.8783], ["H", 0.2965, 0.4932, 0.8373]]}, "definitions": "The barrier for holes is the channel's valence edge less the insulator's, and that for electrons is the insulator's conduction edge less the channel's. By our own rule, the glass's valence edge passes over one filled level for every 20 anions, which in oxides usually puts it 0.2 to 0.7 eV under the highest, and with nitrogen can put it further. Its conduction edge passes over up to as many empty levels that are spread over fewer than ten atoms.", "run_times": ["r²SCAN and HSE06 on the channel in our DFT code, 2 runs (3 to 12 atoms): 24 to 45 s each on 16 vCPUs (AMD EPYC, Intel Xeon).", "melt, quench and vibrations of the glass with PET-MAD, 6 runs (122 atoms): 3,070 to 3,179 s each on 4 vCPUs (AMD EPYC).", "r²SCAN relaxation of the glass in our DFT code, 6 runs (122 atoms): 393 to 597 s each on 16 vCPUs (AMD EPYC).", "levels of the glass in our DFT code, once with HSE06 and twice with dielectric-dependent PBE0, 6 runs (122 atoms): 424 to 635 s each on 16 vCPUs (AMD EPYC).", "melt and quench of the film with PET-MAD, 16 runs (159 atoms): 1,515 to 3,329 s each on 4 vCPUs (AMD EPYC, Intel Xeon).", "relaxation of the sheet on the film with PET-MAD and D3, 16 runs (195 atoms): 482 to 819 s each on 4 vCPUs (AMD EPYC, Intel Xeon).", "r²SCAN+rVV10 relaxation of the stack in our DFT code, 16 runs (195 atoms): 88 to 171 s each on 16 vCPUs (AMD EPYC, Intel Xeon)."]}